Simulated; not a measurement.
{"material": "amorphous Ga₀.₆Al₀.₄O₁.₀₉N₀.₂₇ on Si", "family": "amorphous insulators on silicon, germanium and other cubic channels", "design": {"channel": "Si", "host": "Ga", "guest": "Al", "share": 0.4, "nitrogen": 0.2}, "what": "one cell of amorphous Ga₀.₆Al₀.₄O₁.₀₉N₀.₂₇", "formula": "Al22Ga33N15O60", "method": "Quenched from the melt with the learned potential PET-MAD, which also gave the vibrations, and relaxed with its cell in r²SCAN (our DFT code). The gap with vibrations is from one snapshot, so its difference from the gap at rest is noisy. A gap is at Γ. It passes over one filled level for every 20 anions, and up to as many empty ones that are spread over fewer than ten atoms. The optical permittivity is from r²SCAN in VASP.", "check_against_measurements": {"summary": "This method failed its check, against internal photoemission from one group on 12 channels and photoemission from seven groups on silicon. Between channels, a change in the insulator's conduction edge over the channel's valence edge was 0.68 eV off (root mean square), where 0.5 was allowed and predicting no change gives 0.70. A change of insulator was 0.69 eV off for electrons, against 0.64, and 0.87 for holes, against 0.92. Without silica, both were about twice as far off as predicting no change. Against internal photoemission, the conduction edges of insulators other than silica lay 0.5 eV too low on silicon, on average, and 0.5 eV too high on germanium. Barriers for holes were 0.7 eV too high on average, and Al₂O₃'s and HfO₂'s on silicon 0.9 to 2.3 eV too high. Nine of the alloy channels weren't compared, SiGe among them. The channel's gap, which the barrier for electrons subtracts, is unchecked, as are the density, the permittivity and the bonds.", "properties": {}}, "caveats": ["By our own rule, a cell is partly crystallised if its cations' strongest Bragg peak is over half a perfect crystal's. Glassy ones have 0.15 to 0.4 of it, and some lie between.", "The hybrid's gaps of these glasses can miss those of real films by about 2 eV either way. Silica's is 9.9 eV against a measured 8.9 (Afanas'ev and Stesmans, 2000)."], "quench_ps": 14.1, "partly_crystallised": false, "density_g_cm3": 4.123, "optical_permittivity_zz": 3.346, "gap_ev": {"r2scan": 2.569, "hse06": 3.522, "dielectric_dependent_pbe0": 4.687, "dielectric_dependent_pbe0_with_vibrations": 4.404}, "cations": {"Al": {"anions_around": 4.364, "median_bond_angstrom": 1.799}, "Ga": {"anions_around": 4.091, "median_bond_angstrom": 1.883}}, "largest_force_left_ev_angstrom": 0.016, "structure_from_learned_potential": {"lattice_angstrom": [[11.856, 0.0, 0.0], [0.0, 11.856, 0.0], [0.0, 0.0, 11.856]], "sites_fractional": [["O", 0.1199, 0.55, 0.7764], ["O", 0.6752, 0.6775, 0.126], ["O", 0.0721, 0.7739, 0.6738], ["O", 0.4759, 0.5413, 0.9247], ["Al", 0.6883, 0.532, 0.1737], ["O", 0.9404, 0.0978, 0.2261], ["O", 0.4741, 0.91, 0.5782], ["Ga", 0.311, 0.8867, 0.8134], ["O", 0.4366, 0.2113, 0.5928], ["Al", 0.0929, 0.6267, 0.1802], ["Ga", 0.1123, 0.0418, 0.8816], ["Ga", 0.4252, 0.6777, 0.875], ["Ga", 0.7455, 0.3903, 0.385], ["Ga", 0.1714, 0.3805, 0.1071], ["Al", 0.7275, 0.3106, 0.9857], ["Al", 0.9901, 0.8776, 0.7485], ["N", 0.9668, 0.5195, 0.9227], ["O", 0.1487, 0.4993, 0.4069], ["Al", 0.163, 0.3129, 0.5982], ["Ga", 0.9259, 0.4645, 0.0705], ["O", 0.2718, 0.9012, 0.6608], ["O", 0.832, 0.0093, 0.4356], ["O", 0.6801, 0.815, 0.654], ["O", 0.0606, 0.4836, 0.1584], ["Al", 0.3313, 0.9073, 0.5174], ["Ga", 0.1281, 0.5646, 0.9346], ["O", 0.2684, 0.3529, 0.236], ["Ga", 0.8216, 0.2077, 0.1776], ["O", 0.673, 0.0565, 0.2805], ["O", 0.0638, 0.8912, 0.8817], ["O", 0.2697, 0.3981, 0.6439], ["Al", 0.0112, 0.4256, 0.7767], ["O", 0.0399, 0.6735, 0.4576], ["O", 0.623, 0.1046, 0.4979], ["Ga", 0.8184, 0.4808, 0.6133], ["Ga", 0.178, 0.1331, 0.4112], ["O", 0.8761, 0.7857, 0.0381], ["Ga", 0.9522, 0.0679, 0.5983], ["N", 0.3797, 0.473, 0.4325], ["O", 0.2441, 0.0336, 0.5085], ["Al", 0.7355, 0.1205, 0.3995], ["Ga", 0.219, 0.0502, 0.6698], ["O", 0.8917, 0.6069, 0.6775], ["O", 0.6604, 0.4382, 0.0638], ["N", 0.2667, 0.0386, 0.852], ["O", 0.2194, 0.2022, 0.6756], ["Ga", 0.1453, 0.8478, 0.2435], ["O", 0.4725, 0.9189, 0.8043], ["Ga", 0.0135, 0.4655, 0.4726], ["N", 0.2383, 0.4696, 0.997], ["N", 0.6471, 0.4865, 0.3083], ["O", 0.4193, 0.9714, 0.3922], ["Ga", 0.3423, 0.7465, 0.291], ["O", 0.5809, 0.9059, 0.1702], ["Ga", 0.0287, 0.8232, 0.0158], ["O", 0.4617, 0.4447, 0.6723], ["O", 0.8088, 0.8091, 0.2715], ["Al", 0.3553, 0.501, 0.5835], ["N", 0.2133, 0.1008, 0.2568], ["N", 0.2829, 0.7321, 0.8375], ["Al", 0.5739, 0.2319, 0.5606], ["Ga", 0.3496, 0.3858, 0.9314], ["Ga", 0.5225, 0.4508, 0.3869], ["O", 0.788, 0.2439, 0.3309], ["O", 0.835, 0.5558, 0.1571], ["O", 0.0434, 0.3017, 0.8498], ["O", 0.6736, 0.5282, 0.6507], ["Ga", 0.5955, 0.4066, 0.7289], ["Al", 0.9383, 0.7658, 0.3599], ["O", 0.8635, 0.3959, 0.7344], ["N", 0.1925, 0.6914, 0.277], ["Al", 0.7734, 0.8784, 0.542], ["Ga", 0.8058, 0.248, 0.7326], ["N", 0.6924, 0.1693, 0.0771], ["O", 0.3293, 0.2432, 0.0384], ["O", 0.0599, 0.026, 0.7157], ["Ga", 0.9626, 0.7083, 0.5872], ["Ga", 0.6306, 0.5316, 0.9404], ["O", 0.4698, 0.6888, 0.2419], ["Al", 0.5437, 0.9802, 0.4691], ["Ga", 0.6877, 0.9006, 0.2865], ["Al", 0.8321, 0.7085, 0.1591], ["N", 0.6902, 0.9366, 0.9263], ["O", 0.6572, 0.2738, 0.6764], ["O", 0.4851, 0.0504, 0.9981], ["O", 0.9723, 0.6983, 0.2305], ["Ga", 0.0781, 0.097, 0.14], ["O", 0.6639, 0.3957, 0.8665], ["O", 0.8556, 0.181, 0.6049], ["O", 0.0274, 0.8907, 0.3469], ["Al", 0.3635, 0.2887, 0.6919], ["Ga", 0.772, 0.8065, 0.9172], ["O", 0.2557, 0.6182, 0.5811], ["Al", 0.349, 0.011, 0.2702], ["Ga", 0.6652, 0.6665, 0.7212], ["O", 0.6116, 0.3372, 0.4636], ["N", 0.4105, 0.278, 0.8374], ["O", 0.891, 0.7828, 0.815], ["Ga", 0.8812, 0.6225, 0.8405], ["O", 0.5122, 0.704, 0.7381], ["Ga", 0.3135, 0.211, 0.1852], ["N", 0.8611, 0.4616, 0.4647], ["O", 0.6537, 0.8846, 0.4403], ["N", 0.7214, 0.6514, 0.8728], ["O", 0.8562, 0.7675, 0.4882], ["O", 0.0108, 0.0932, 0.9837], ["O", 0.3008, 0.8832, 0.2186], ["O", 0.4401, 0.1182, 0.2176], ["O", 0.0864, 0.9258, 0.1214], ["Al", 0.9698, 0.2406, 0.9617], ["Al", 0.1916, 0.6555, 0.4393], ["Al", 0.2571, 0.4002, 0.3763], ["O", 0.2941, 0.7818, 0.4426], ["Ga", 0.1961, 0.6751, 0.7164], ["N", 0.8138, 0.2025, 0.8821], ["O", 0.1058, 0.688, 0.0408], ["O", 0.1904, 0.284, 0.4516], ["O", 0.0312, 0.0996, 0.4602], ["O", 0.4917, 0.7855, 0.9832], ["N", 0.8705, 0.3167, 0.0669], ["O", 0.0912, 0.2493, 0.0899], ["O", 0.8876, 0.9282, 0.6384], ["Al", 0.5375, 0.9245, 0.9378], ["Al", 0.9573, 0.0227, 0.3557], ["O", 0.0462, 0.3989, 0.6148], ["Ga", 0.5745, 0.079, 0.1414], ["Al", 0.535, 0.8449, 0.6923], ["Ga", 0.5417, 0.7587, 0.1289], ["Ga", 0.376, 0.1445, 0.92], ["Ga", 0.7432, 0.08, 0.9463]]}, "structure_after_r2scan": {"lattice_angstrom": [[11.826, -0.123, -0.173], [-0.123, 11.569, 0.208], [-0.173, 0.208, 11.972]], "sites_fractional": [["O", 0.1246, 0.5487, 0.7726], ["O", 0.6735, 0.6738, 0.1207], ["O", 0.0711, 0.7831, 0.6771], ["O", 0.4683, 0.5283, 0.9336], ["Al", 0.6909, 0.5248, 0.1674], ["O", 0.9511, 0.1057, 0.222], ["O", 0.4763, 0.9137, 0.5868], ["Ga", 0.3056, 0.8931, 0.8225], ["O", 0.4359, 0.21, 0.5924], ["Al", 0.0885, 0.631, 0.1849], ["Ga", 0.112, 0.0524, 0.881], ["Ga", 0.4122, 0.6727, 0.8875], ["Ga", 0.7534, 0.3942, 0.3784], ["Ga", 0.183, 0.4013, 0.1153], ["Al", 0.7283, 0.3011, 0.9863], ["Al", 0.9795, 0.8798, 0.7476], ["N", 0.9676, 0.5229, 0.9161], ["O", 0.163, 0.5015, 0.4116], ["Al", 0.1686, 0.3207, 0.5923], ["Ga", 0.9299, 0.4663, 0.0614], ["O", 0.272, 0.9011, 0.6667], ["O", 0.8408, 0.0221, 0.4284], ["O", 0.6675, 0.8072, 0.6676], ["O", 0.0612, 0.483, 0.1623], ["Al", 0.3365, 0.908, 0.5219], ["Ga", 0.1289, 0.5764, 0.9278], ["O", 0.2877, 0.3674, 0.2411], ["Ga", 0.8302, 0.2065, 0.1735], ["O", 0.6668, 0.057, 0.2882], ["O", 0.0475, 0.903, 0.8827], ["O", 0.29, 0.3902, 0.6463], ["Al", 0.0065, 0.4354, 0.7583], ["O", 0.0461, 0.6651, 0.4659], ["O", 0.6247, 0.1061, 0.4965], ["Ga", 0.8093, 0.4902, 0.5969], ["Ga", 0.1828, 0.1384, 0.4074], ["O", 0.8687, 0.7862, 0.034], ["Ga", 0.9297, 0.0668, 0.5787], ["N", 0.3958, 0.4853, 0.4472], ["O", 0.2408, 0.0263, 0.5027], ["Al", 0.7369, 0.128, 0.4004], ["Ga", 0.1909, 0.036, 0.6476], ["O", 0.9148, 0.589, 0.6787], ["O", 0.663, 0.4255, 0.064], ["N", 0.2663, 0.0427, 0.8709], ["O", 0.209, 0.1921, 0.6678], ["Ga", 0.1488, 0.8561, 0.2463], ["O", 0.4658, 0.9227, 0.8121], ["Ga", 0.0198, 0.4831, 0.4692], ["N", 0.2396, 0.4784, 0.9919], ["N", 0.6494, 0.4889, 0.3027], ["O", 0.4229, 0.9741, 0.3976], ["Ga", 0.3439, 0.7469, 0.2938], ["O", 0.583, 0.9021, 0.1736], ["Ga", 0.0212, 0.8271, 0.0163], ["O", 0.4969, 0.4883, 0.6908], ["O", 0.8057, 0.8063, 0.2722], ["Al", 0.3737, 0.5077, 0.5975], ["N", 0.217, 0.0967, 0.2628], ["N", 0.2695, 0.732, 0.8499], ["Al", 0.5743, 0.2305, 0.5589], ["Ga", 0.3567, 0.3941, 0.9381], ["Ga", 0.5371, 0.468, 0.3987], ["O", 0.7908, 0.2492, 0.32], ["O", 0.837, 0.5519, 0.1471], ["O", 0.0341, 0.304, 0.8329], ["O", 0.6839, 0.5752, 0.589], ["Ga", 0.545, 0.3509, 0.765], ["Al", 0.9343, 0.7665, 0.3607], ["O", 0.8512, 0.3949, 0.7195], ["N", 0.1906, 0.6958, 0.2817], ["Al", 0.7602, 0.8475, 0.5594], ["Ga", 0.7935, 0.2449, 0.724], ["N", 0.6997, 0.1588, 0.077], ["O", 0.3696, 0.2601, 0.0382], ["O", 0.0465, 0.028, 0.707], ["Ga", 0.9696, 0.7059, 0.59], ["Ga", 0.6261, 0.5179, 0.9379], ["O", 0.4697, 0.684, 0.2522], ["Al", 0.5491, 0.9762, 0.474], ["Ga", 0.6879, 0.8989, 0.2943], ["Al", 0.8298, 0.7087, 0.158], ["N", 0.6838, 0.9249, 0.9214], ["O", 0.638, 0.2554, 0.6894], ["O", 0.4923, 0.0492, 0.0011], ["O", 0.9682, 0.697, 0.2362], ["Ga", 0.0854, 0.1004, 0.1377], ["O", 0.6555, 0.3787, 0.8708], ["O", 0.8365, 0.1836, 0.593], ["O", 0.0284, 0.8931, 0.3471], ["Al", 0.3468, 0.2545, 0.6908], ["Ga", 0.7619, 0.7924, 0.9054], ["O", 0.2645, 0.6203, 0.5907], ["Al", 0.3534, 0.0153, 0.2739], ["Ga", 0.6212, 0.6287, 0.7104], ["O", 0.6243, 0.3412, 0.4694], ["N", 0.4112, 0.2818, 0.8293], ["O", 0.8828, 0.7758, 0.8098], ["Ga", 0.869, 0.6127, 0.8295], ["O", 0.4915, 0.7059, 0.7518], ["Ga", 0.3062, 0.2205, 0.1761], ["N", 0.8681, 0.4688, 0.4561], ["O", 0.6562, 0.8775, 0.4471], ["N", 0.7087, 0.6336, 0.8571], ["O", 0.86, 0.7636, 0.491], ["O", 0.0199, 0.1114, 0.984], ["O", 0.3065, 0.8864, 0.2173], ["O", 0.4393, 0.123, 0.2114], ["O", 0.0845, 0.9302, 0.1207], ["Al", 0.95, 0.2402, 0.9337], ["Al", 0.2002, 0.6559, 0.4451], ["Al", 0.2756, 0.4092, 0.3807], ["O", 0.3001, 0.7825, 0.4453], ["Ga", 0.1985, 0.6806, 0.716], ["N", 0.8072, 0.193, 0.8738], ["O", 0.099, 0.6915, 0.0448], ["O", 0.2062, 0.2875, 0.4527], ["O", 0.036, 0.108, 0.4601], ["O", 0.4823, 0.7781, 0.9928], ["N", 0.8806, 0.3117, 0.0558], ["O", 0.153, 0.2448, 0.1046], ["O", 0.8726, 0.9248, 0.6373], ["Al", 0.5335, 0.9188, 0.9446], ["Al", 0.9646, 0.0302, 0.3529], ["O", 0.0535, 0.4053, 0.609], ["Ga", 0.5745, 0.0792, 0.1469], ["Al", 0.532, 0.8476, 0.7071], ["Ga", 0.541, 0.7518, 0.1369], ["Ga", 0.3832, 0.1455, 0.9297], ["Ga", 0.7401, 0.0686, 0.9488]]}, "run_times": ["r²SCAN and HSE06 on the channel's crystal in our DFT code (8 atoms): 26 s on 16 vCPUs (Intel Xeon).", "melt, quench and vibrations of the glass with PET-MAD, 6 runs (130 atoms): 3,123 to 5,122 s each on 4 vCPUs (AMD EPYC).", "r²SCAN relaxation of the glass in our DFT code, 6 runs (130 atoms): 196 to 687 s each on 16 vCPUs (AMD EPYC).", "levels of the glass in our DFT code, once with HSE06 and twice with dielectric-dependent PBE0, 6 runs (130 atoms): 336 to 909 s each on 16 vCPUs (AMD EPYC, Intel Xeon).", "melt and quench of the insulator on the channel with PET-MAD, 10 runs (244 atoms): 573 to 1,745 s each on 16 vCPUs (AMD EPYC, Intel Xeon).", "r²SCAN relaxation of the stack in our DFT code, 10 runs (244 atoms): 119 to 172 s each on 16 vCPUs (AMD EPYC, Intel Xeon)."]}